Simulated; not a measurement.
{"formula": "TbPtSn", "space_group": "P-62m", "property": "relaxed structure and formation energy", "method": {"name": "r²SCAN", "program": "our DFT code", "known_error": "On compounds of trivalent lanthanides with 4f in the core in our tests, it missed measured volumes by 1.5% and five formation enthalpies by 0.1 eV per atom on average. Its competing phases and elements may have used one too. Put on one zero, their energies agreed within 0.13 meV per atom in nine of ten, but about one magnetic run in fifty ended in another state."}, "notes": ["A learned potential took the relaxation's first steps, and DFT finished it. No distortion of lower symmetry was looked for, except any that an order of spins or orbitals brings, so the crystal may be unstable against one.", "The values with spin–orbit coupling rest on a further run, with no atom moved. All the others leave it out. In our tests on six compounds, our DFT code and VASP differed by 0.01 eV per atom on average in the coupling's effect on the formation energy. The coupling's change in the states at the Fermi level is from a coarse mesh of k-points, which in our tests left it up to 0.06 per eV per atom off.", "The hull is built from a list of measured and predicted phases of these elements, in the same method. Most of those were relaxed by a learned potential and then loosely by DFT, which in a few left the potential's cell as it was.", "The states at the Fermi level are averaged over about 0.1 eV.", "A label such as Pt1 counts that element's sites, in the structure's order.", "The formation energy is relative to hcp Tb (taken without spin, though weak 5d moments would lower it by about 20 meV per atom), fcc Pt and grey Sn.", "Tb is calculated as trivalent, with its 4f electrons held in the core, so their moment and levels are left out. Its PAW file is pslibrary's, regenerated with an added f projector that was set by agreement with VASP.", "Holding 4f in the core leaves false steps in formation energy from one lanthanide to the next. The energy above the hull mostly cancels these steps. r²SCAN puts grey tin, the reference for Sn, about 0.1 eV per atom too far below white tin, the metal (against the real difference in Mehl et al., arXiv:2010.07168). So a metal's formation energy can be about 0.1 eV too high for each Sn atom, as our fit to measured intermetallics also finds, with a wide scatter. That changes its energy above the hull only where elemental Sn is a competing phase. A frozen 4f shell overstates the lanthanides' contraction. In our r²SCAN tests against measured cells, insulators' volumes were typically 2% too large with Pr or Nd and 1 to 2% too small with Dy to Tm, against 0.5% too large with Y, La or Lu.", "Its values with spin–orbit coupling are our DFT code's without it, plus the changes that VASP finds in r²SCAN, since our DFT code can't add it with our PAW files that hold 4f electrons in the core."], "structure": {"cell": {"a": 7.485, "c": 4.023}, "sites": [["Tb", "3f", 0.4062, 0, 0], ["Pt", "1a", 0, 0, 0], ["Pt", "2d", "1/3", "2/3", 0.5], ["Sn", "3g", 0.7421, 0, 0.5]], "relaxed_in": "r²SCAN", "before_relaxation": {"source": "a calculated one from the Materials Project", "space_group": "P-62m", "cell": {"a": 7.486, "c": 4.025}, "sites": [["Tb", "3f", 0.4064, 0, 0], ["Pt", "1a", 0, 0, 0], ["Pt", "2d", "1/3", "2/3", 0.5], ["Sn", "3g", 0.7418, 0, 0.5]]}}, "values": {"formation_energy_eV_per_atom": -1.199, "energy_above_hull_meV_per_atom": 0, "band_gap_eV": 0.0, "states_at_fermi_level_per_eV_per_atom": 0.29, "unenhanced_sommerfeld_coefficient_mJ_per_K2_per_mol_of_atoms": 0.68, "density_g_per_cm3": 12.06, "volume_Å3_per_atom": 21.69, "magnetic_order_without_4f_moments": "none", "formation_energy_with_spin_orbit_eV_per_atom": -1.181, "band_gap_with_spin_orbit_eV": 0.0, "states_at_fermi_level_with_spin_orbit_per_eV_per_atom": 0.29, "dimensions_of_bonding": 3, "is_polar": false, "nearest_neighbours_Å": {"Pt–Sn": 2.79, "Tb–Pt": 3.03}, "neighbours": {"Tb": "5 Pt (4 at 3.03 and 1 at 3.04 Å) and 6 Sn (2 at 3.22 and 4 at 3.34 Å)", "Pt1": "6 Sn at 2.79 Å and 3 Tb at 3.04 Å", "Pt2": "3 Sn at 2.82 Å and 6 Tb at 3.03 Å", "Sn": "4 Pt (2 at 2.79 and 2 at 2.82 Å), 6 Tb (2 at 3.22 and 4 at 3.34 Å) and 2 Sn at 3.34 Å"}, "shortest_distances_of_other_pairs_Å": {"Tb–Tb": 3.94}, "lowest_mixture_of_other_formulas": [{"formula": "Tb2Pt2Sn", "space_group": "P4/mbm", "share_of_atoms": 0.556, "formation_energy_eV_per_atom": -1.235, "structure_is_by_analogy": true}, {"formula": "TbPtSn2", "space_group": "Immm", "share_of_atoms": 0.444, "formation_energy_eV_per_atom": -0.825, "structure_is_by_analogy": true}], "energy_above_that_mixture_meV_per_atom": -146}, "measured": ["The measured magnetic order is antiferromagnetic, down to 1.8 K, from magnetisation and heat capacity, on a polycrystal (Doan et al., VNU Journal of Science: Mathematics – Physics, 2018). The calculation holds the 4f electrons of Tb in the core, and so leaves out their moments.", "The measured Néel temperature is 13.5 K, from magnetisation and heat capacity, on a polycrystal (Doan et al., VNU Journal of Science: Mathematics – Physics, 2018). The calculation holds the 4f electrons of Tb in the core, and so leaves out their moments.", "A real order can be non-collinear, or repeat over a longer distance than any of the few arrangements that are calculated."], "notes_on_the_results": {"notes": ["Another structure of this formula, one from the Materials Project in space group Pnma, lies 21 meV per atom above the crystal.", "The relaxed crystal is itself among the listed phases, one from the Materials Project, and the Materials Project or the COD lists a sample in its space group.", "No lower state came from starting with parallel spins."]}, "run_times": {"relaxation_and_ground_state": ["The learned potential PET-OMat, first guess at the structure, which DFT may not use (9 atoms): 7 s on 4 vCPUs (Intel Xeon).", "Our DFT code, r²SCAN single point, 5 runs (9 atoms): from 12 s (225 k-points, light settings) to 24 s (225 k-points, spin-polarised, light settings) on 4 vCPUs, summing to 96 s.", "Our DFT code, r²SCAN relaxation (9 atoms, 225 k-points, 3 steps): 13 s on 4 vCPUs (AMD EPYC 9R45).", "Our DFT code, r²SCAN single point with band energies (9 atoms, 270 k-points, bands at 120 k-points): 11 s on 16 vCPUs (AMD EPYC)."]}}